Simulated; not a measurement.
{"formula": "Nb4AlC3", "space_group": "P6_3/mmc", "property": "relaxed structure and ground state", "method": {"name": "RPBE", "program": "dft", "in_general": "The crystal is relaxed with density functional theory in a plane-wave PAW code, using RPBE, a GGA functional, with spin. DFT starts from a learned potential's guess (PET-MAD or PET-OMat) where that lies near the starting structure, and from the starting structure too where the guess goes far. A few collinear magnetic orders are tried wherever a moment survives, and the relaxation keeps the starting symmetry unless such an order lowers it. All this is at 0 K, for perfectly ordered crystals, without zero-point energy, spin–orbit coupling, a Hubbard U or long-range dispersion forces."}, "structure": {"cell": {"a": 3.161, "c": 24.435}, "sites": [["Nb", "4e", 0, 0, 0.1566], ["Nb", "4f", "1/3", "2/3", 0.055], ["Al", "2c", "1/3", "2/3", 0.25], ["C", "2a", 0, 0, 0], ["C", "4f", "1/3", "2/3", 0.6082]], "relaxed_in": "RPBE", "starting_structure": "a calculated one from the Materials Project", "before_relaxation": {"space_group": "P6_3/mmc", "cell": {"a": 3.16, "c": 24.365}, "sites": [["Nb", "4e", 0, 0, 0.1572], ["Nb", "4f", "1/3", "2/3", 0.0552], ["Al", "2c", "1/3", "2/3", 0.25], ["C", "2a", 0, 0, 0], ["C", "4f", "1/3", "2/3", 0.6087]]}}, "values": {"volume_Å3_per_atom": 13.21, "density_g_per_cm3": 6.83, "formation_energy_eV_per_atom": -0.552, "band_gap_eV": 0.0, "magnetic_order": "none"}, "notes_on_the_results": {"notes": ["Relaxed Nb₄AlC₃: space group P6_3/mmc, 16 atoms in the primitive cell, 13.21 Å³ per atom, 6.83 g/cm³", "Neighbours: Nb1 has 3 C at 2.17 Å, 3 Al at 2.92 Å and 9 Nb (3 at 3.08 and 6 at 3.16 Å). Nb2 has 6 C (3 at 2.24 and 3 at 2.27 Å) and 12 Nb (3 at 3.08, 6 at 3.16 and 3 at 3.25 Å) [NbC₆ octahedron]. Al has 6 Nb at 2.92 Å and 6 Al at 3.16 Å [anticuboctahedron]. C1 has 6 Nb at 2.27 Å. C2 has 6 Nb (3 at 2.17 and 3 at 2.24 Å).", "Formation energy: −0.552 eV per atom, from bcc Nb (space group Im-3m), fcc Al (space group Fm-3m) and graphite (space group P6_3/mmc).", "Magnetism: no moments. No lower state came from starting with parallel spins.", "Band gap (RPBE): none, so it is a metal. Its electrons could fill whole bands, but these overlap the next by at least 1.47 eV. The density of states at the Fermi level, averaged over about 0.1 eV, is 0.29 per eV per atom."]}, "run_times": {"this_calculation": ["RPBE single point, 5 runs (16 atoms): from 5 s (49 k-points, spin-polarised) to 11 s (242 k-points, spin-polarised, light settings) on 4 vCPUs (AMD EPYC), summing to 45 s.", "RPBE relaxation (16 atoms, 288 k-points, 6 steps): 6 s on 16 vCPUs (AMD EPYC).", "RPBE single point with band energies (16 atoms, 294 k-points, bands at 116 k-points): 10 s on 16 vCPUs (Intel Xeon).", "Together these used 7.3 vCPU-minutes."]}}